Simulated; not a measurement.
{"formula": "YbPt(CO3)2", "space_group": "P-1", "property": "band gap", "method": {"name": "HSE06, without phonons or spin–orbit coupling", "program": "dft", "known_error": "In our tests on two compounds of divalent ytterbium, HSE06's gap without spin–orbit coupling was 0.3 and 0.85 eV narrower than the measured one."}, "notes": ["HSE06's band edges were sought on its k-mesh, at points where the ground state's bands lie at or near their edges, and where its own levels pointed to a narrower gap. So a place that symmetry doesn't fix is usually taken from those bands, and is only rough.", "HSE06 with spin–orbit coupling isn't set up here for magnets.", "Spin–orbit coupling, which is left out, may change this gap.", "Coordinates of k are in the reciprocal axes of the conventional cell.", "The remaining notes are on the crystal's structure and ground state.", "r²SCAN binds trivalent Yb too weakly, by about 0.6 eV for each Yb atom beyond its usual error, and divalent YbCl₂ by 0.4, in our tests against measurement.", "r²SCAN can give a metal moments that are too large, or that the real one lacks, and can choose the wrong order."], "caution": "Some of these results are doubtful; see the notes after them.", "values": {"band_gap_eV": 0.95, "gap_type": "indirect", "valence_top_at": "zone-boundary point k = (−0.5, 0.5, 0.5)", "conduction_bottom_at": "near k = (−0.09, 0.31, 0.42)", "least_direct_gap_eV": 0.99, "least_direct_gap_at": "near k = (−0.09, 0.38, 0.42)", "band_gap_with_spin_orbit_eV": null}, "structure": {"cell": {"a": 4.143, "b": 4.915, "c": 6.553, "alpha": 96.81, "beta": 95.55, "gamma": 109.02}, "sites": [["Yb", "1a", 0, 0, 0], ["Pt", "1g", 0, 0.5, 0.5], ["C", "2i", 0.5047, 0.3695, 0.7771], ["O", "2i", 0.183, 0.2768, 0.6988], ["O", "2i", 0.2779, 0.3975, 0.2723], ["O", "2i", 0.4082, 0.7663, 0.0867]], "relaxed_in": "r²SCAN", "starting_structure": "a calculated one from the Alexandria database"}, "ground_state": {"method": "r²SCAN", "program": "dft", "energy_above_hull_meV_per_atom": 137, "band_gap_eV": 0.0, "band_gap_with_spin_orbit_eV": 0.0, "magnetic_order": "ferrimagnetic", "kind_of_order_is_decided_in_this_method": false}, "notes_on_the_results": {"notes": ["HSE06 loses the moments that r²SCAN has, so its result is for a state without any.", "The structure was relaxed as a metal's, since r²SCAN leaves it no gap.", "The remaining notes are on the crystal's structure and ground state.", "The magnetic order is undecided, since the lowest states are too close to rank with confidence.", "r²SCAN puts ytterbium's filled 4f states too high, which often closes a gap, and then makes its magnetic order unreliable. In that functional the crystal's electrons nearly fill whole bands, so the real one may well be a semiconductor.", "Spin–orbit coupling takes the ground state's density of states at the Fermi level from 0.48 to 0.69 per eV per atom. So large a change may come from a sharp peak, and is then unreliable.", "Its moment on Yb probably comes from its 4f states lying too high, since divalent Yb has none."]}, "run_times": {"this_property": ["HSE06 single point with band energies, 2 runs (10 atoms, 120 k-points, spin-polarised): 5.9 min (bands at 13 k-points) and 8.7 min (bands at 14 k-points) on 16 vCPUs.", "PBEsol+U single point, 2 runs (10 atoms, 24 k-points, spin-polarised): 18 to 80 s each on 4 vCPUs (Intel Xeon).", "HSE06 single point (10 atoms, 120 k-points, spin-polarised): 3.2 min on 16 vCPUs (AMD EPYC).", "Together these used 4.9 vCPU-hours."]}}